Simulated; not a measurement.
{"formula": "Y2SeS2", "space_group": "Immm", "property": "Seebeck coefficient against doping and temperature", "of": {"carriers": "holes"}, "method": {"name": "Boltzmann equation at a constant relaxation time, on r²SCAN's bands with spin–orbit coupling and without rVV10", "program": "The DFT code and BoltzTraP2 26.3.1", "known_error": "In our only tests with gaps over 1 eV in r²SCAN, on three oxides and TiCoSb, whose gaps reach 2.2 eV, it fell short of all 14 measured coefficients, typically by a third."}, "notes": ["BoltzTraP2 interpolated the bands from 287 k-points that symmetry leaves distinct, and misses further points near the edges by about 1 meV.", "Each mass is that of one parabolic band with as many holes and the same conductivity or Seebeck coefficient.", "The values without an axis are for grains of all orientations side by side.", "While one sign of carrier conducts, the coefficient depends on how the relaxation time changes with energy, and not on its length. The second set of values has scattering in proportion to the density of states, which in doped crystals missed measurements by more, nearly always falling short, and sometimes had the wrong sign.", "The highest power factor is sought among the dopings of 10¹⁷ to 10²¹ per cm³ that give the coefficient the carriers' own sign, and leave the Fermi level within 0.5 eV of the gap.", "Doping only moves the Fermi level in the static crystal's bands, which is crude at 10²¹ per cm³. Phonon drag and polarons are left out, and whether the crystal can be so doped or so heated isn't calculated.", "The remaining notes are on the crystal's structure and ground state.", "The gap in r²SCAN+rVV10 is typically 20 to 30% too narrow, by our tests."], "values": {"net_doping_per_cm3": [1e+18, 1e+19, 1e+20, 1e+21], "seebeck_coefficient_microvolt_per_K": {"300 K": [554, 358, 176, 62], "600 K": [665, 467, 275, 119], "900 K": [735, 537, 342, 166]}, "seebeck_coefficient_with_scattering_by_density_of_states_microvolt_per_K": {"300 K": [486, 290, 115, -4], "600 K": [584, 386, 194, 31], "900 K": [650, 452, 256, 77]}, "seebeck_coefficient_by_axis_microvolt_per_K": {"a": {"300 K": [560, 364, 180, 59], "600 K": [665, 467, 274, 115], "900 K": [734, 536, 340, 163]}, "b": {"300 K": [564, 368, 185, 72], "600 K": [688, 491, 299, 153], "900 K": [772, 575, 380, 206]}, "c": {"300 K": [549, 353, 172, 60], "600 K": [659, 461, 269, 112], "900 K": [725, 527, 332, 153]}}, "conductivity_over_relaxation_time_1e18_per_ohm_m_s": {"300 K": [0.037, 0.37, 3.6, 26], "600 K": [0.029, 0.29, 2.8, 20], "900 K": [0.02, 0.2, 2.0, 16]}, "conductivity_over_relaxation_time_by_axis_1e18_per_ohm_m_s": {"a": {"300 K": [0.032, 0.32, 3.2, 23], "600 K": [0.026, 0.25, 2.5, 18], "900 K": [0.018, 0.18, 1.7, 14]}, "b": {"300 K": [0.014, 0.14, 1.4, 11], "600 K": [0.012, 0.12, 1.2, 9.9], "900 K": [0.0098, 0.098, 0.97, 8.7]}, "c": {"300 K": [0.065, 0.65, 6.1, 43], "600 K": [0.049, 0.49, 4.7, 33], "900 K": [0.033, 0.33, 3.2, 25]}}, "fermi_level_below_the_valence_band_top_eV": {"300 K": [-0.1, -0.04, 0.04, 0.17], "600 K": [-0.27, -0.15, -0.02, 0.14], "900 K": [-0.48, -0.3, -0.12, 0.09]}, "conductivity_mass_in_electron_masses": {"300 K": [0.76, 0.77, 0.79, 1.1], "600 K": [0.98, 0.98, 1.0, 1.4], "900 K": [1.4, 1.4, 1.4, 1.8]}, "seebeck_mass_in_electron_masses": {"300 K": [1.6, 1.6, 1.7, 2.1], "600 K": [1.9, 1.9, 1.9, 2.2], "900 K": [2.2, 2.2, 2.2, 2.4]}, "highest_power_factor_over_relaxation_time_1e10_W_per_m_K2_s": {"300 K": 12, "600 K": 30, "900 K": 43}, "doping_at_that_power_factor_per_cm3": {"300 K": 2e+20, "600 K": 6e+20, "900 K": 1e+21}, "seebeck_coefficient_at_that_power_factor_microvolt_per_K": {"300 K": 131, "600 K": 147, "900 K": 168}, "gap_of_these_bands_eV": 2.18}, "structure": {"cell": {"a": 4.02, "b": 5.37, "c": 12.638}, "sites": [["Y", "4i", 0, 0, 0.1608], ["Se", "2b", 0, 0.5, 0.5], ["S", "4j", 0.5, 0, 0.306]], "relaxed_in": "r²SCAN+rVV10", "starting_structure": "a calculated one, made by putting other elements into a structure from the Materials Project or the Crystallography Open Database and relaxing it with the learned potential PET-OMat"}, "ground_state": {"method": "r²SCAN+rVV10", "program": "dft", "energy_above_hull_meV_per_atom": 14, "magnetic_order": "none"}, "notes_on_the_results": {"notes": ["The bands have a gap of 2.18 eV, against a gap of 2.19 eV without spin–orbit coupling.", "Within 0.3 eV of their top, the valence bands have maxima at the zone-boundary point k = (0, 0.5, 0.5) (2 valleys), at Γ (one valley, 0.04 eV lower), at Γ (one valley, 0.15 eV lower) and at the zone-boundary point k = (0.5, 0.5, 0) (2 valleys, 0.24 eV lower). Here k is in the reciprocal axes of the conventional cell. Valleys with a barrier of under 15 meV between them count as one."]}, "run_times": {"this_property": ["r²SCAN single point, 2 runs (5 atoms): 4 s (72 k-points) and 8 s (320 k-points) on 4 vCPUs (AMD EPYC).", "r²SCAN single point with band energies, 3 runs (5 atoms, 72 k-points): from 6 s (bands at 25 k-points) to 8 s (bands at 96 k-points) on 4 vCPUs (AMD EPYC), summing to 20 s.", "r²SCAN+SOC single point with band energies, 3 runs (5 atoms, 72 k-points): from 7 s (bands at 65 k-points) to 10 s (bands at 132 k-points) on 16 vCPUs (AMD EPYC), summing to 27 s.", "BoltzTraP2, band interpolation and Boltzmann transport (5 atoms, 7 bands, 287 irreducible k-points): 6 s on 4 vCPUs (AMD EPYC).", "BoltzTraP2, band interpolation and search for valleys (5 atoms, 7 bands, 287 irreducible k-points): 4 s on 4 vCPUs (AMD EPYC).", "Together these used 10 vCPU-minutes."]}}